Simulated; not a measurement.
{"formula": "MgCdO2", "space_group": "Cm", "property": "point defect", "of": {"defect": "Cd vacancy", "site": ["Cd", "2a", 0.5074, 0, 0.5137]}, "method": {"name": "HSE06 supercell at one k-point, with the atoms held where r²SCAN left them after a search in PBEsol, and corrected for its size", "program": "VASP 6.6.1, with our DFT code for the band gap and the permittivities, and pydefect 0.10.1 for the correction", "known_error": "This sort of defect wasn't checked systematically, but donors' levels deeper than 0.1 eV were 0.3 eV from measured ones on average, and anion vacancies' 0.5 eV; it binds localised holes less deeply than our study in r²SCAN, by up to 2 eV in the widest gaps."}, "notes": ["At a charge of 0 or above, the vacancy's holes can bond the anions around it in many ways. So further starting structures brought those anions together, or moved one towards the empty site. The most promising new structures, if any, were also relaxed in r²SCAN, and count where it finds them clearly lower. A still lower one isn't ruled out.", "Only the nearest neighbours are listed, so longer bonds may be left out.", "The remaining notes are on the crystal's structure and ground state.", "The gap of an oxide of Zn, Cd, In or tetravalent Sn in r²SCAN is often half the real one."], "caution": "Some of these results are doubtful; see the notes after them.", "structure": {"cell": {"a": 11.229, "b": 3.363, "c": 5.952, "beta": 99.67}, "sites": [["Mg", "2a", 0, 0, 0], ["Mg", "2a", 0.2581, 0, 0.7583], ["Cd", "2a", 0.5074, 0, 0.5137], ["Cd", "2a", 0.7488, 0, 0.2342], ["O", "2a", 0.0811, 0, 0.7308], ["O", "2a", 0.3088, 0, 0.4593], ["O", "2a", 0.549, 0, 0.1668], ["O", "2a", 0.8222, 0, 0.9148]], "relaxed_in": "r²SCAN", "starting_structure": "a calculated one from the Alexandria database"}, "values": {"host_band_gap_eV": 2.42, "stable_charges": null, "transition_levels": [{"charges": "+2/-1", "above_valence_band_eV": null, "below_conduction_band_eV": null}, {"charges": "-1/-2", "above_valence_band_eV": 1.6, "below_conduction_band_eV": 0.82}]}, "ground_state": {"method": "r²SCAN", "program": "our DFT code", "energy_above_hull_meV_per_atom": 121, "magnetic_order": "none"}, "notes_on_the_results": {"notes": ["Charges from +4 to −2 were calculated, in a supercell of 72 atoms whose images lie 10.1 Å apart. There, at one mean-value k-point, away from Γ, VASP relaxed 37 defect structures with PBEsol, and then, with r²SCAN, the best at each charge that the defect held. A relaxation stops, often at its first step in the second functional, once it is predicted to gain under 4 meV more in the first or 8 meV in the second, and that gain is counted. One that runs out of steps may have up to 50 meV left. The size correction (after Kumagai and Oba) uses a static permittivity of 7.3 to 8.1 by axis. Of two sites it is on the one that is lowest at a charge of −2, by 0.03 eV in PBEsol. Its other charges were started only there, and on another site its levels may differ.", "VASP then ran HSE06 on four of the defect's structures and on the perfect cell, with the atoms held. Those are the states that were stable in r²SCAN or might become so, and the hybrid hasn't tested any other charge. The valence-band top is the perfect cell's highest level, moved by r²SCAN's step from its k-point to the true top, and the gap of 2.4 eV is HSE06's by our DFT code.", "As the Fermi level rises through the gap, the defect's charge seems to go from +2 to −1, then −2. (+2/−1) isn't settled: at a charge of 0, a further hole may well be held like the one before it, but this method can't show by how much. The charge of +2 may not be stable at all, since the state at a charge of 0 may lie lower. (−1/−2) lies 1.60 eV above the valence-band top and 0.82 eV below the conduction-band bottom.", "Counting from the valence-band top, the study from r²SCAN's energies, in the same gap, has (+2/−1) unsettled at 0.58 eV; (−1/−2) at 2.01 eV. That study's energy at a charge of −1 isn't plain r²SCAN's, whose self-interaction tends to spread a carrier. The trapped hole's energy is taken from its orbital, as calculated in the same structure without that carrier. Not all of that study's levels are settled.", "At a charge of −2, its 4 nearest O (at first 2.20 Å away) move about 0.25 Å outwards. At a charge of −1, with one unpaired electron and 76% of the atoms' spin on one O, its 4 nearest O (at first 2.20 Å away) move about 0.2 Å outwards. At a charge of +2, one O atom nearby moves 2.8 Å, into the empty site, and then has 2 O at 1.52 Å.", "At a charge of +2, HSE06 leaves a force of 1.3 eV/Å, net of any in the perfect cell, on an atom, so that state might gain up to some tenths of an eV by relaxing. With self-interaction taken out, the study in r²SCAN traps a hole 2.01 eV from the valence-band top, at a charge of −1. Methods can differ by half an eV or more on such a carrier, even on one structure.", "These further numbers aren't settled. By HSE06's own states, at +2, −1 and −2, (+2/−1) lies 0.82 eV above the valence-band top.", "HSE06 often makes so wide a gap too narrow, by a few tenths of an eV or, in the widest, by over 2 eV, so levels may lie further from one edge or both than is given, and one just inside the true gap may be missed.", "The remaining notes are on the crystal's structure and ground state.", "Another structure of this formula, one from OQMD in space group R-3m, lies 62 meV per atom below the crystal."]}, "run_times": {"this_property": ["Our DFT code, r²SCAN single point (8 atoms, 80 k-points): 5 s on 4 vCPUs (AMD EPYC).", "Our DFT code, HSE06 single point (8 atoms, 128 k-points): 41 s on 16 vCPUs (AMD EPYC).", "Our DFT code, r²SCAN single point with band energies (8 atoms, 225 k-points, bands at 4 k-points): 7 s on 4 vCPUs (AMD EPYC).", "Our DFT code, r²SCAN DFPT Γ-point phonons, permittivity and Born charges with their ground state (8 atoms, 216 k-points, further k-points of its own for the field's response): 83 s on 16 vCPUs (AMD EPYC).", "pydefect, finite-size charge corrections, 50 runs: 2 to 4 s each on 4 vCPUs, summing to 2.2 min.", "Its runs, timed or not, include those on the perfect crystal, and the semilocal search for the defect's structures."]}}